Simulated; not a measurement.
{"formula": "K2Ru(SO4)2·6H2O", "space_group": "P2_1/c", "property": "effective masses", "method": {"name": "r²SCAN without spin–orbit coupling or phonons, as the bare bands' conductivity masses, averaged over each edge's carriers at 300 K", "program": "The DFT code and BoltzTraP2 26.3.1"}, "notes": ["A carrier's mass is the harmonic mean over directions.", "The distance to the next band is the least at one k-point, among the states within 0.1 eV of the edge.", "A density-of-states mass gives the effective density of states at 300 K, and can lie under the conductivity mass where a band isn't parabolic.", "Values are capped at 50 mₑ. A heavier mass is only rough, and the interpolation's noise can make it far too light.", "Coordinates of k are in the reciprocal axes of the conventional cell.", "The remaining notes are on the crystal's structure and ground state.", "The gap in r²SCAN is typically 20 to 30% too narrow, by our tests."], "caution": "Some of these results are doubtful; see the notes after them.", "values": {"electron_mass_mₑ": 1.5, "electron_masses_by_direction_mₑ": {"along b": 1.4, "at 3° from c": 1.4, "at 3° from the normal to the bc plane": 1.7}, "electron_density_of_states_mass_mₑ": 1.1, "effective_density_of_conduction_states_at_300_K_per_cm3": 2.7e+19, "conduction_bottom_at": "Γ", "distance_to_the_next_conduction_band_eV": 0.01, "hole_mass_mₑ": "over 50", "hole_masses_by_direction_mₑ": {"at 4° from a": "over 50", "at 4° from the normal to the ab plane": "over 50", "along b": "over 50"}, "hole_density_of_states_mass_mₑ": 30, "effective_density_of_valence_states_at_300_K_per_cm3": 4.1e+21, "valence_top_at": "zone-boundary point k = (0.5, 0, 0)", "distance_to_the_next_valence_band_eV": 0.0}, "structure": {"cell": {"a": 6.142, "b": 12.257, "c": 8.863, "beta": 104.89}, "sites": [["K", "4e", 0.3531, 0.155, 0.6422], ["Ru", "2a", 0, 0, 0], ["H", "4e", 0.0026, 0.1918, 0.8623], ["H", "4e", 0.0683, 0.6028, 0.7692], ["H", "4e", 0.0951, 0.1222, 0.2569], ["H", "4e", 0.3237, 0.0871, 0.2209], ["H", "4e", 0.3314, 0.6478, 0.5283], ["H", "4e", 0.3514, 0.559, 0.4067], ["S", "4e", 0.2714, 0.6318, 0.0843], ["O", "4e", 0.041, 0.1186, 0.832], ["O", "4e", 0.0486, 0.6705, 0.1004], ["O", "4e", 0.1706, 0.1136, 0.1728], ["O", "4e", 0.2441, 0.57, 0.9375], ["O", "4e", 0.3173, 0.5688, 0.508], ["O", "4e", 0.379, 0.5599, 0.2173], ["O", "4e", 0.4217, 0.727, 0.085]], "relaxed_in": "r²SCAN", "starting_structure": "a calculated one from the Materials Project"}, "ground_state": {"method": "r²SCAN", "program": "dft", "energy_above_hull_meV_per_atom": 27, "magnetic_order": "none"}, "notes_on_the_results": {"notes": ["Holes, whose edge lies at the zone-boundary point k = (0.5, 0, 0): 250 mₑ at 4° from a, 930 at 4° from the normal to the ab plane and 1900 along b, with a harmonic mean of 530. Their density-of-states mass, with all bands and valleys, is 30.0 mₑ. At the edge's own wavevector, the next band lies 0.01 eV lower. Among the states within 0.1 eV of the edge, that vertical distance falls to zero."], "on_the_method": {"known_error": "We have no test on bands as narrow as its holes', whose masses depend strongly on the functional, and whose real carriers often hop as small polarons."}}, "run_times": {"this_property": ["r²SCAN single point with band energies, 6 runs (62 atoms, 20 k-points): from 19 s (bands at 32 k-points) to 2.1 min (bands at 320 k-points) on 16 vCPUs (AMD EPYC), summing to 6.2 min.", "BoltzTraP2, band interpolation and Boltzmann transport (62 atoms, 12 bands, 366 irreducible k-points): 9 s on 4 vCPUs (AMD EPYC).", "Together these used 1.7 vCPU-hours."]}}